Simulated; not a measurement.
{"material": "amorphous SiO₂/largely crystalline HfO₂ with an oxide layer of 50% Al and 50% P", "family": "dipole layers between amorphous silica and largely crystalline hafnia", "design": {"dopant": "P", "codopant": "Al", "share": 50}, "added_cations_1e14_per_cm2": {"Al": 3.63, "P": 3.63}, "method": "Learned potentials made this structure. NEP89 quenched the two films, and PET-MAD relaxed them, and then, with every mass set to 25 u, melted the middle of the stack at 5000 K, held it at 3200 K for 4.5 ps, cooled it to 1400 K in 9 ps and then to 100 K, and relaxed it. r²SCAN at 500 eV (PAW, Γ point, dipole correction) then relaxed it for up to 12 steps, towards 0.12 eV/Å. Atoms tagged 0 stayed where the potentials put them, and those tagged 2 moved as one body. The undoped stacks' and crystalline oxides' values were calculated beforehand in the DFT code, with the same PAW files. A threshold shift is the vacuum step of a blank, which is the same stack with a layer of HfO₂, less this stack's. In trials with P alone, no chain of bonds joined the silica to the hafnia in 3 of 16 cells. The shift of such a cell is that of two separate faces with the oxide between them, and not of a bonded gate stack.", "check_against_measurements": "This method missed its check: for six elements, differences between mean shifts were 0.32 V off, where 0.25 was allowed and predicting no change gives 0.44. That supports a large change's direction, and not its size. The other quantities are unchecked. Measured with Al alone, in other stacks: +40 mV for each 10¹⁴/cm² (Suarez-Segovia et al., IEEE Electron Device Letters), and +0.12 V for 0.56 nm of its oxide (Zheng et al., IEEE Transactions on Electron Devices, 2022). No measured shift was compared for P.", "limits": "There is no silicon channel, gate metal or fixed charge, and the layer was put at the interface by hand. The potentials have no explicit long-range electrostatics. PET-MAD's energies favour large dipoles more than r²SCAN's do, so it probably exaggerates differences between layers. The slab's free faces can set its gap. The melt's height is fixed by an assumed volume for each oxide, which the added thickness mostly repeats.", "note": "This is one small glass. Its step scatters from glass to glass by 0.6 to 1.2 V, depending on the layer, so only the mean of many is a prediction. A state's shares are as the DFT code divides it among the atoms, and another division would give other shares.", "zero_of_the_shifts": "The blank only adds HfO₂ to HfO₂, which should shift nothing, yet its vacuum step lies 0.26 ± 0.05 V from that of the stack with no layer, for an unknown cause. So the zero of these shifts is unsure by about that much, and those from the blank were mostly more negative than the measured ones. This layer's mean shift is negative from the blank and positive from the stack with no layer, so the calculation doesn't show which way it moves a threshold.", "threshold_shift_of_all_cells_V": {"mean": -0.025, "standard_error": 0.11, "cells": 124, "mean_from_the_stack_with_no_layer": 0.246}, "r2SCAN": {"vacuum_step_hafnia_less_silica_eV": -3.321, "slab_gap_eV": 2.859, "highest_filled_state_shares": {"Si": 0.01, "O": 0.95, "Hf": 0.0, "P": 0.0, "Al": 0.04}, "lowest_empty_state_shares": {"Si": 0.0, "O": 0.39, "Hf": 0.61, "P": 0.0, "Al": 0.0}, "threshold_shift_V": 1.812, "largest_force_left_eV_per_angstrom": 0.093, "dopants": {"Al": {"effective_coordination_number": 3.77, "oxygen_bond_angstrom": 1.766, "share_of_its_oxygens_on_Si": 0.33, "share_of_its_oxygens_on_Hf": 0.33}, "P": {"effective_coordination_number": 3.86, "oxygen_bond_angstrom": 1.538, "share_of_its_oxygens_on_Si": 0.06, "share_of_its_oxygens_on_Hf": 0.62}}, "Si_O_Si_bridges": 45, "oxygens_on_one_Si": 6, "O_O_bonds": 0}, "structure_from_the_learned_potentials": {"cell_angstrom": [10.5, 10.5, 30.0], "elements": "Si O O O O O O Si O Si O O Si O Si Si O O O O O O O Si O Si Si Si O Si O O Si O Si O O O Si Si O O O O O O Si Si O O O O O O Si Si O O O O O Si Si O O O O Si O Si O Si O Hf Hf O Hf Hf Hf O O Hf Hf O O Hf Hf O Hf O O O O O O O Hf O Hf Hf O O O Hf O O O O O O Hf O O Hf O O O Hf O O O Hf O O O Hf O Hf O O O O O O O Hf Hf O Hf Hf O O O O P P O P Al O O O Al P O O Al O O O O O Al O O O O O", "tags": "000101010101000101100110101010011100000101101001111000110010110010111110122221212221221211212122211112212211221111111222222112211121212112212111111111111111111111111111", "positions_angstrom": [[4.192, 7.309, 6.514], [10.113, 2.678, 7.19], [5.676, 0.878, 5.392], [5.553, 4.319, 12.089], [7.445, 2.252, 6.897], [3.851, 8.121, 12.849], [2.158, 2.069, 6.668], [4.47, 9.163, 11.795], [2.629, 6.923, 6.286], [1.941, 2.824, 13.806], [1.363, 6.406, 8.614], [2.345, 7.217, 10.828], [7.486, 5.762, 8.848], [6.693, 7.176, 8.735], [5.198, 10.013, 6.211], [8.407, 0.314, 10.021], [8.448, 8.192, 6.647], [7.523, 5.229, 10.371], [9.055, 8.251, 12.574], [10.499, 6.681, 6.246], [5.989, 3.708, 5.524], [3.494, 3.146, 10.623], [10.386, 7.866, 10.338], [3.377, 1.341, 7.464], [1.056, 9.352, 12.252], [1.363, 6.176, 6.986], [1.862, 0.354, 12.028], [5.959, 2.256, 6.274], [5.74, 9.818, 12.524], [1.162, 3.162, 7.35], [6.44, 9.789, 7.232], [9.308, 5.661, 13.199], [1.008, 6.657, 10.17], [9.583, 10.354, 11.033], [8.837, 1.728, 7.494], [5.156, 6.067, 6.154], [8.263, 9.516, 9.05], [6.666, 4.734, 7.894], [5.213, 7.354, 9.352], [0.354, 5.327, 12.739], [4.788, 8.552, 5.608], [5.149, 1.8, 12.028], [5.105, 6.121, 10.404], [4.737, 2.256, 7.374], [7.141, 0.729, 10.87], [1.644, 3.34, 8.905], [6.424, 5.077, 6.3], [6.368, 0.792, 12.275], [7.182, 1.109, 13.593], [3.344, 3.393, 13.183], [0.777, 3.85, 13.28], [8.926, 6.031, 8.165], [8.643, 1.626, 9.102], [3.774, 10.405, 6.88], [4.393, 3.188, 11.986], [8.345, 6.96, 13.278], [4.245, 7.67, 8.111], [7.83, 5.786, 5.799], [5.004, 8.642, 10.34], [1.404, 4.589, 6.663], [1.25, 6.534, 13.327], [10.09, 8.912, 11.531], [8.938, 6.659, 6.654], [8.978, 0.225, 6.882], [1.696, 1.241, 13.355], [2.813, 1.052, 8.961], [0.449, 5.398, 11.078], [2.333, 2.275, 9.916], [1.36, 1.444, 10.914], [6.28, 5.569, 11.408], [6.937, 6.562, 12.535], [8.029, 9.513, 7.44], [6.176, 1.86, 18.93], [9.563, 1.528, 24.182], [4.315, 9.361, 23.081], [0.816, 7.922, 24.605], [6.064, 1.526, 24.182], [0.422, 8.356, 19.349], [9.563, 6.777, 24.18], [4.282, 9.58, 20.851], [2.565, 8.244, 22.788], [7.812, 9.364, 23.084], [2.564, 6.774, 24.178], [4.322, 4.368, 21.009], [0.81, 5.481, 24.547], [0.814, 4.11, 23.079], [9.744, 5.626, 20.49], [7.809, 5.484, 24.554], [2.484, 0.522, 20.574], [0.722, 9.647, 20.985], [7.815, 2.676, 24.608], [9.519, 4.058, 19.226], [6.064, 2.996, 22.792], [4.185, 6.884, 20.734], [7.815, 7.925, 24.608], [4.313, 7.922, 24.607], [7.812, 4.114, 23.082], [2.736, 3.813, 19.224], [10.291, 0.484, 16.841], [6.065, 0.499, 20.375], [7.898, 9.607, 20.758], [2.564, 2.994, 22.787], [4.312, 2.673, 24.606], [4.534, 8.269, 19.244], [7.809, 0.235, 24.556], [9.552, 0.275, 22.597], [2.276, 9.743, 18.945], [5.988, 4.422, 18.992], [0.816, 2.672, 24.606], [2.559, 0.27, 22.596], [2.593, 5.544, 20.428], [7.781, 4.737, 20.879], [9.102, 7.395, 19.589], [0.859, 3.27, 18.96], [4.124, 1.547, 20.301], [2.29, 5.819, 16.265], [0.884, 1.874, 17.685], [0.814, 9.36, 23.08], [9.562, 8.249, 22.793], [6.059, 0.274, 22.596], [0.81, 0.232, 24.549], [4.314, 4.112, 23.079], [2.56, 5.52, 22.595], [9.843, 9.982, 18.71], [8.683, 1.589, 18.003], [6.064, 6.774, 24.181], [6.058, 5.523, 22.594], [5.857, 5.649, 20.571], [0.79, 1.671, 20.366], [6.311, 7.223, 19.401], [4.314, 0.231, 24.552], [9.349, 1.944, 15.711], [6.065, 8.247, 22.793], [4.449, 3.261, 16.859], [9.551, 5.524, 22.595], [4.523, 3.025, 18.705], [7.668, 3.258, 19.163], [9.563, 2.998, 22.793], [2.564, 1.525, 24.179], [9.489, 0.511, 20.492], [4.313, 5.48, 24.551], [0.957, 6.903, 20.643], [7.95, 1.773, 20.657], [0.851, 4.373, 20.985], [1.862, 6.335, 17.549], [7.965, 8.665, 15.838], [4.552, 0.931, 14.975], [2.839, 10.06, 17.44], [7.609, 8.429, 19.054], [9.232, 9.538, 15.784], [3.447, 0.965, 17.531], [7.884, 3.679, 17.097], [3.669, 2.028, 15.931], [8.163, 2.256, 16.631], [0.974, 5.387, 18.47], [3.868, 8.951, 17.332], [2.276, 7.61, 12.501], [1.024, 7.65, 17.592], [7.837, 8.159, 17.282], [6.722, 9.417, 15.414], [8.113, 7.431, 14.858], [6.124, 9.602, 18.961], [6.218, 0.562, 14.96], [2.145, 2.663, 15.374], [3.047, 6.662, 18.616], [1.639, 10.051, 16.507], [3.306, 10.312, 11.574], [6.896, 1.56, 16.238]]}, "structure_after_r2SCAN": {"cell_angstrom": [10.5, 10.5, 30.0], "elements": "Si O O O O O O Si O Si O O Si O Si Si O O O O O O O Si O Si Si Si O Si O O Si O Si O O O Si Si O O O O O O Si Si O O O O O O Si Si O O O O O Si Si O O O O Si O Si O Si O Hf Hf O Hf Hf Hf O O Hf Hf O O Hf Hf O Hf O O O O O O O Hf O Hf Hf O O O Hf O O O O O O Hf O O Hf O O O Hf O O O Hf O O O Hf O Hf O O O O O O O Hf Hf O Hf Hf O O O O P P O P Al O O O Al P O O Al O O O O O Al O O O O O", "tags": "000101010101000101100110101010011100000101101001111000110010110010111110122221212221221211212122211112212211221111111222222112211121212112212111111111111111111111111111", "positions_angstrom": [[4.192, 7.309, 6.514], [10.113, 2.678, 7.19], [5.676, 0.878, 5.392], [5.545, 4.311, 12.093], [7.445, 2.252, 6.897], [3.847, 8.109, 12.855], [2.158, 2.069, 6.668], [4.476, 9.148, 11.804], [2.629, 6.923, 6.286], [1.964, 2.754, 13.814], [1.363, 6.406, 8.614], [2.353, 7.198, 10.831], [7.486, 5.762, 8.848], [6.693, 7.176, 8.735], [5.198, 10.013, 6.211], [8.432, 0.305, 10.013], [8.448, 8.192, 6.647], [7.521, 5.227, 10.375], [9.067, 8.224, 12.584], [10.499, 6.681, 6.246], [5.989, 3.708, 5.524], [3.491, 3.124, 10.646], [10.381, 7.801, 10.361], [3.377, 1.341, 7.464], [1.069, 9.308, 12.239], [1.363, 6.176, 6.986], [1.861, 0.327, 12.024], [5.959, 2.256, 6.274], [5.745, 9.792, 12.554], [1.162, 3.162, 7.35], [6.44, 9.789, 7.232], [9.354, 5.607, 13.164], [1.028, 6.62, 10.169], [9.62, 10.324, 11.013], [8.837, 1.728, 7.494], [5.156, 6.067, 6.154], [8.263, 9.516, 9.05], [6.666, 4.734, 7.894], [5.213, 7.354, 9.352], [0.406, 5.282, 12.723], [4.788, 8.552, 5.608], [5.208, 1.784, 12.024], [5.113, 6.131, 10.425], [4.737, 2.256, 7.374], [7.183, 0.685, 10.898], [1.644, 3.34, 8.905], [6.424, 5.077, 6.3], [6.399, 0.751, 12.284], [7.215, 1.041, 13.61], [3.398, 3.265, 13.221], [0.831, 3.813, 13.305], [8.926, 6.031, 8.165], [8.643, 1.626, 9.102], [3.774, 10.405, 6.88], [4.42, 3.152, 11.98], [8.395, 6.901, 13.264], [4.245, 7.67, 8.111], [7.83, 5.786, 5.799], [5.006, 8.643, 10.349], [1.404, 4.589, 6.663], [1.284, 6.497, 13.321], [10.093, 8.876, 11.52], [8.938, 6.659, 6.654], [8.978, 0.225, 6.882], [1.663, 1.179, 13.377], [2.813, 1.052, 8.961], [0.512, 5.335, 11.072], [2.329, 2.269, 9.913], [1.369, 1.435, 10.929], [6.286, 5.559, 11.414], [6.964, 6.519, 12.57], [8.029, 9.513, 7.44], [6.376, 1.785, 18.901], [9.789, 1.495, 24.18], [4.541, 9.329, 23.079], [1.042, 7.89, 24.604], [6.29, 1.494, 24.181], [0.676, 8.292, 19.366], [9.789, 6.745, 24.179], [4.503, 9.532, 20.853], [2.791, 8.212, 22.787], [8.039, 9.332, 23.083], [2.791, 6.742, 24.176], [4.52, 4.331, 21.032], [1.037, 5.449, 24.546], [1.04, 4.078, 23.078], [9.969, 5.565, 20.468], [8.035, 5.451, 24.553], [2.713, 0.489, 20.573], [0.954, 9.605, 20.992], [8.041, 2.644, 24.606], [9.731, 3.976, 19.214], [6.29, 2.964, 22.791], [4.409, 6.827, 20.717], [8.041, 7.893, 24.607], [4.54, 7.89, 24.605], [8.039, 4.081, 23.081], [2.973, 3.774, 19.175], [10.482, 0.384, 16.822], [6.293, 0.463, 20.374], [8.143, 9.555, 20.788], [2.79, 2.962, 22.786], [4.538, 2.641, 24.605], [4.774, 8.225, 19.259], [8.035, 0.202, 24.555], [9.778, 0.242, 22.596], [2.486, 9.701, 18.954], [6.162, 4.332, 18.978], [1.043, 2.64, 24.604], [2.786, 0.238, 22.594], [2.814, 5.499, 20.415], [7.999, 4.678, 20.869], [9.338, 7.344, 19.613], [1.08, 3.221, 18.964], [4.353, 1.505, 20.32], [2.466, 5.706, 16.308], [1.004, 1.803, 17.724], [1.041, 9.328, 23.078], [9.789, 8.216, 22.791], [6.285, 0.241, 22.595], [1.037, 0.199, 24.548], [4.54, 4.079, 23.078], [2.787, 5.487, 22.594], [10.072, 9.896, 18.726], [8.826, 1.43, 17.987], [6.29, 6.742, 24.18], [6.284, 5.49, 22.593], [6.074, 5.562, 20.552], [1.019, 1.627, 20.37], [6.548, 7.167, 19.448], [4.541, 0.199, 24.551], [9.491, 1.798, 15.698], [6.291, 8.215, 22.792], [4.631, 3.203, 16.747], [9.778, 5.491, 22.594], [4.712, 2.911, 18.583], [7.867, 3.187, 19.126], [9.79, 2.966, 22.791], [2.79, 1.492, 24.178], [9.716, 0.459, 20.478], [4.54, 5.448, 24.55], [1.173, 6.854, 20.686], [8.161, 1.715, 20.638], [1.079, 4.315, 20.982], [2.046, 6.295, 17.561], [8.119, 8.55, 15.861], [4.626, 0.753, 15.054], [3.067, 10.06, 17.464], [7.847, 8.354, 19.062], [9.388, 9.428, 15.833], [3.61, 0.995, 17.602], [8.047, 3.526, 17.076], [3.784, 1.988, 15.852], [8.3, 2.092, 16.618], [1.165, 5.369, 18.531], [4.135, 8.992, 17.37], [2.269, 7.616, 12.492], [1.212, 7.609, 17.57], [8.006, 8.029, 17.303], [6.878, 9.308, 15.453], [8.257, 7.332, 14.878], [6.376, 9.545, 18.994], [6.303, 0.42, 14.965], [2.212, 2.569, 15.387], [3.23, 6.656, 18.62], [1.883, 10.025, 16.519], [3.319, 10.313, 11.599], [7.028, 1.415, 16.234]]}, "run_times": ["melt and quench of 2 cells with the learned potential PET-MAD, 64 runs (168 atoms): 2,604 to 7,128 s each on 4 vCPUs (AMD EPYC, Intel Xeon).", "r²SCAN relaxation, 127 runs (168 atoms): 114 to 1,436 s each on 16 vCPUs (AMD EPYC, Intel Xeon).", "HSE06 single point, 4 runs (168 atoms): 409 to 771 s each on 16 vCPUs (AMD EPYC, Intel Xeon)."]}